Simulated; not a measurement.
{"formula": "La7Rh17P12", "space_group": "C2/m", "property": "relaxed structure and formation energy", "method": {"name": "r²SCAN", "program": "dft", "known_error": "On compounds other than oxides and halides in our tests, it missed measured formation enthalpies by 0.06 eV per atom and volumes by 1.6% on average. Its competing phases and elements may have used any of our builds. Put on one zero, their energies agreed within 0.13 meV per atom in nine of ten, but about one magnetic run in fifty ended in another state."}, "notes": ["A learned potential took the relaxation's first steps, and DFT finished it. No distortion of lower symmetry was looked for, except any that an order of spins or orbitals brings, so the crystal may be unstable against one.", "The hull is built from a list of measured and predicted phases of these elements, in the same method. Most of those were relaxed by a learned potential and then loosely by DFT, which in a few left the potential's cell as it was.", "In our tests the cohesive energies of 22 transition metals missed by 0.4 eV per atom on average, and a compound carries its elements' errors in proportion.", "The states at the Fermi level are averaged over about 0.1 eV.", "A label such as La1 counts that element's sites, in the structure's order.", "The formation energy is relative to double hcp La, fcc Rh and black P (measured enthalpies usually start from red P or else from white P, which lies higher).", "Our list of phases has no other structure of this formula, so none was compared."], "structure": {"cell": {"a": 24.106, "b": 3.978, "c": 13.527, "beta": 111.46}, "sites": [["La", "2a", 0, 0, 0], ["La", "4i", 0.0843, 0, 0.7572], ["La", "4i", 0.1319, 0, 0.5001], ["La", "4i", 0.2648, 0, 0.808], ["Rh", "2c", 0, 0, 0.5], ["Rh", "4i", 0.0443, 0, 0.2416], ["Rh", "4i", 0.1633, 0, 0.2827], ["Rh", "4i", 0.2051, 0, 0.9888], ["Rh", "4i", 0.2792, 0, 0.5725], ["Rh", "4i", 0.3377, 0, 0.3082], ["Rh", "4i", 0.3869, 0, 0.0415], ["Rh", "4i", 0.4045, 0, 0.849], ["Rh", "4i", 0.4734, 0, 0.6271], ["P", "4i", 0.1336, 0, 0.0799], ["P", "4i", 0.263, 0, 0.3851], ["P", "4i", 0.311, 0, 0.1131], ["P", "4i", 0.3842, 0, 0.6733], ["P", "4i", 0.441, 0, 0.4279], ["P", "4i", 0.4872, 0, 0.1715]], "relaxed_in": "r²SCAN", "before_relaxation": {"source": "a guess, made by putting other elements into another crystal's structure, and relaxing or resizing it with learned potentials", "space_group": "C2/m", "cell": {"a": 24.084, "b": 3.98, "c": 13.528, "beta": 111.31}, "sites": [["La", "2a", 0, 0, 0], ["La", "4i", 0.0859, 0, 0.7614], ["La", "4i", 0.1331, 0, 0.5024], ["La", "4i", 0.2621, 0, 0.8069], ["Rh", "2c", 0, 0, 0.5], ["Rh", "4i", 0.0436, 0, 0.2411], ["Rh", "4i", 0.1642, 0, 0.2844], ["Rh", "4i", 0.2052, 0, 0.992], ["Rh", "4i", 0.2799, 0, 0.5706], ["Rh", "4i", 0.3384, 0, 0.3091], ["Rh", "4i", 0.3885, 0, 0.0427], ["Rh", "4i", 0.4045, 0, 0.8501], ["Rh", "4i", 0.4731, 0, 0.6263], ["P", "4i", 0.1337, 0, 0.0828], ["P", "4i", 0.2633, 0, 0.3847], ["P", "4i", 0.3121, 0, 0.1114], ["P", "4i", 0.3842, 0, 0.6739], ["P", "4i", 0.4415, 0, 0.4275], ["P", "4i", 0.4877, 0, 0.1701]]}}, "values": {"formation_energy_eV_per_atom": -1.214, "energy_above_hull_meV_per_atom": 0, "cohesive_energy_eV_per_atom": 5.68, "band_gap_eV": 0.0, "states_at_fermi_level_per_eV_per_atom": 0.4, "unenhanced_sommerfeld_coefficient_mJ_per_K2_per_mol_of_atoms": 0.95, "density_g_per_cm3": 8.51, "volume_Å3_per_atom": 16.77, "magnetic_order": "none", "dimensions_of_bonding": 3, "is_polar": false, "nearest_neighbours_Å": {"Rh–P": 2.24, "La–P": 2.99}, "neighbours": {"La1": "6 P (2 at 3.00 and 4 at 3.15 Å), 10 Rh (2 at 3.04, 4 at 3.16 and 4 at 3.58 Å) and 2 La at 3.98 Å [LaP₆ octahedron, angles 78 to 102°]", "La2": "6 P (2 at 3.01, 2 at 3.08 and 2 at 3.19 Å), 9 Rh at 3.08 to 3.41 Å and 4 La (2 at 3.98, 1 at 4.04 and 1 at 4.15 Å) [LaP₆ trigonal prism]", "La3": "6 P (2 at 2.99, 2 at 3.04 and 2 at 3.15 Å), 10 Rh at 3.13 to 3.36 Å and 3 La (2 at 3.98 and 1 at 4.04 Å) [LaP₆ trigonal prism; 1 more P at 4.00 Å]", "La4": "6 P (2 at 3.09, 2 at 3.14 and 2 at 3.15 Å), 10 Rh at 3.11 to 3.44 Å and 2 La at 3.98 Å [LaP₆ trigonal prism; 2 more P at 3.86 to 3.93 Å]", "Rh1 and Rh4": "4 P at 2.37 to 2.49 Å, 4 Rh at 2.85 to 2.90 Å and 4 La at 3.18 to 3.41 Å", "Rh2": "4 P (2 at 2.41 and 2 at 2.61 Å), 5 Rh (1 at 2.72, 2 at 2.80 and 2 at 2.84 Å) and 3 La (1 at 3.04, 1 at 3.11 and 1 at 3.36 Å)", "Rh3": "4 P (1 at 2.29, 2 at 2.47 and 1 at 2.57 Å), 5 Rh (1 at 2.72, 2 at 2.77 and 2 at 2.78 Å) and 3 La (2 at 3.17 and 1 at 3.29 Å) [RhP₄ tetrahedron, uneven bonds, angles 106 to 118°]", "Rh5": "4 P (3 at 2.40 and 1 at 2.42 Å), 4 Rh (2 at 2.78 and 2 at 2.79 Å) and 4 La (1 at 3.32 and 3 at 3.33 Å) [RhP₄ tetrahedron]", "Rh6": "3 P (1 at 2.39, 1 at 2.42 and 1 at 2.48 Å) and 6 La (2 at 3.08, 2 at 3.11 and 2 at 3.13 Å) [RhP₃ trigonal plane]", "Rh7": "4 P (1 at 2.36, 1 at 2.41 and 2 at 2.51 Å), 3 Rh (1 at 2.79 and 2 at 2.90 Å) and 5 La (2 at 3.24, 1 at 3.44 and 2 at 3.58 Å) [RhP₄ tetrahedron, angles 105 to 115°]", "Rh8": "4 P (1 at 2.24, 2 at 2.52 and 1 at 2.72 Å), 5 Rh (2 at 2.77, 1 at 2.79 and 2 at 2.84 Å) and 3 La (2 at 3.16 and 1 at 3.21 Å)", "Rh9": "4 P at 2.44 to 2.54 Å, 4 Rh (2 at 2.80 and 2 at 2.85 Å) and 4 La (2 at 3.19 and 2 at 3.28 Å)", "P1": "6 Rh at 2.46 to 2.57 Å and 3 La (1 at 3.00 and 2 at 3.09 Å)", "P2": "5 Rh at 2.29 to 2.42 Å and 4 La at 3.15 Å", "P3": "5 Rh at 2.36 to 2.49 Å and 4 La (2 at 3.14 and 2 at 3.19 Å)", "P4": "7 Rh at 2.24 to 2.61 Å and 2 La at 2.99 Å", "P5": "5 Rh at 2.42 to 2.52 Å and 4 La (2 at 3.04 and 2 at 3.08 Å)", "P6": "5 Rh (3 at 2.41, 1 at 2.54 and 1 at 2.72 Å) and 4 La (2 at 3.01 and 2 at 3.15 Å)"}, "lowest_mixture_of_other_formulas": [{"formula": "La6Rh20P13", "space_group": "P-3", "share_of_atoms": 0.774, "formation_energy_eV_per_atom": -1.133, "structure_is_by_analogy": true}, {"formula": "LaRhP", "space_group": "I4_1md", "share_of_atoms": 0.226, "formation_energy_eV_per_atom": -1.399, "structure_is_from": "the Materials Project"}], "energy_above_that_mixture_meV_per_atom": -21}, "notes_on_the_results": {"notes": ["Through its 6 P, each La shares faces with 0 to 2 La, edges with 2 to 4 La and 9 to 10 Rh, and corners with 4 to 8 La (La–P–La 131 to 151°) and 12 to 14 Rh. Through its 3 to 4 P, each Rh shares edges with 3 to 6 La and 0 to 7 Rh, and corners with 0 to 8 La and 4 to 12 Rh (Rh–P–Rh 104 to 150°).", "The relaxed crystal is itself among the listed phases, one built by analogy with a form of La₇Pd₁₇P₁₂.", "No lower state came from starting with parallel spins."]}, "run_times": {"relaxation_and_ground_state": ["The learned potential PET-MAD, first guess at the structure, which DFT may not use (36 atoms): 10 s on 4 vCPUs (AMD EPYC).", "r²SCAN single point, 5 runs (36 atoms): from 20 s (60 k-points, light settings) to 1.9 min (160 k-points) on 16 vCPUs (Intel Xeon), summing to 4.2 min.", "r²SCAN relaxation (36 atoms, 80 k-points, 8 steps): 84 s on 16 vCPUs (Intel Xeon).", "r²SCAN single point with band energies (36 atoms, 90 k-points, bands at 130 k-points): 94 s on 16 vCPUs (Intel Xeon).", "Together these used 1.9 vCPU-hours."]}}